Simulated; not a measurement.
{"formula": "CoZn4", "space_group": "I4/mmm", "property": "Bader charges", "method": {"name": "r²SCAN, with Bader's analysis of the density", "program": "our DFT code", "known_error": "In our tests on over 100 crystals, our DFT code's and VASP's mean charges of an element differed by 0.01 e in the median, and by about 0.3 e at most, in perchlorates, where our DFT code's match a calculation with all the electrons."}, "notes": ["Sites are numbered by element in the order of the structure's list, and are given only where an element's atoms differ by 0.05 e or more.", "A Bader charge is not an oxidation state: in a salt it's usually smaller, and in an alloy it also counts how the atoms share the space.", "Our own script averages the atoms' charges, and gives any maximum of the density on a bond between two like atoms of a non-metal or metalloid to those atoms.", "Electrons between the atoms, as in an electride, count as an atom's unless the density has a maximum there.", "The remaining notes are on the crystal's structure and ground state.", "Another structure of this formula, one from Alexandria in space group I4/m, lies 48 meV per atom below the crystal.", "r²SCAN puts the magnetic metals Cr, Fe and Co too low in energy beside many of their compounds, so one that has been made can seem unstable, most of all where that element is among its competing phases.", "r²SCAN can give a metal moments that are too large, or that the real one lacks, and can choose the wrong order."], "structure": {"cell": {"a": 3.016, "c": 14.528}, "sites": [["Co", "2a", 0, 0, 0], ["Zn", "4e", 0, 0, 0.1959], ["Zn", "4e", 0, 0, 0.4093]], "relaxed_in": "r²SCAN", "starting_structure": "a calculated one from the Alexandria database"}, "values": {"mean_charges_e": {"Co": -0.13, "Zn": 0.03}, "charges_of_unlike_sites_e": {"Zn1": -0.02, "Zn2": 0.08}, "mean_basin_volumes_Å3": {"Co": 12.6, "Zn": 13.4}}, "ground_state": {"method": "r²SCAN", "program": "our DFT code", "energy_above_hull_meV_per_atom": 88, "magnetic_order": "antiferromagnetic"}, "run_times": {"this_property": ["Our DFT code, r²SCAN single point with Bader charges (10 atoms, 672 k-points, spin-polarised): 28 s on 16 vCPUs (Intel Xeon)."]}}